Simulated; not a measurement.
{"formula": "AgAl5Se8", "space_group": "C2", "property": "band gap under pressure", "method": {"name": "r²SCAN, from cells of slightly less and more volume with the shape and atoms relaxed, at 0 K", "program": "dft", "known_error": "In our tests of r²SCAN on nine mostly stiff crystals without moments, the gap's dE/d ln V was on average 1.0 eV from the measured one and its dE/dP 7 meV per GPa, though a soft crystal's error per GPa can be many times that."}, "notes": ["The remaining notes are on the crystal's structure and ground state.", "r²SCAN puts Cu's and Ag's filled d levels too high, so such a compound's gap is typically 0.6 to 1.1 eV too narrow, and can close."], "structure": {"cell": {"a": 7.947, "b": 10.951, "c": 7.997, "beta": 90.53}, "sites": [["Ag", "2a", 0, 0, 0], ["Al", "2a", 0, 0.4781, 0], ["Al", "2b", 0, 0.01, 0.5], ["Al", "2b", 0, 0.492, 0.5], ["Al", "4c", 0.2365, 0.2435, 0.2487], ["Se", "4c", 0.0048, 0.6182, 0.7517], ["Se", "4c", 0.018, 0.1365, 0.7348], ["Se", "4c", 0.241, 0.3534, 0.9953], ["Se", "4c", 0.2431, 0.8702, 0.4977]], "relaxed_in": "r²SCAN", "starting_structure": "a guess, made by putting other elements into another crystal's structure, and relaxing or resizing it with learned potentials"}, "values": {"gap_slope_with_pressure_meV_per_GPa": 47.5, "gap_slope_with_log_volume_eV": -1.96, "least_direct_gap_slope_with_log_volume_eV": -1.96, "hydrostatic_bulk_modulus_GPa": 41.4}, "ground_state": {"method": "r²SCAN", "program": "dft", "energy_above_hull_meV_per_atom": 9, "band_gap_eV": 1.75, "magnetic_order": "none"}, "notes_on_the_results": {"notes": ["With 2% less and more volume (steps of 0.02 in ln V), and the shape and atoms relaxed, the pressure changes by +0.87 and −0.79 GPa, which is a bulk modulus of 41.4 GPa. Each 1% of volume changes a by 0.38%, b by 0.25% and c by 0.37%, and the angles too.", "The r²SCAN gap changes by +38 meV when squeezed and by −40 meV when stretched, so dE/d ln V is −1.96 eV and dE/dP is 47.5 meV per GPa.", "The gap stays direct, so the least direct gap has nearly the same slope."]}, "run_times": {"this_property": ["r²SCAN relaxation in a fixed cell, 9 runs (14 atoms, 128 k-points): from 16 s (3 steps) to 78 s (4 steps) on 16 vCPUs, summing to 6.7 min.", "r²SCAN single point with band energies, 3 runs (14 atoms, 30 k-points, bands at 43 k-points): 12 to 20 s each on 16 vCPUs (Intel Xeon), summing to 44 s.", "Together these used 2.0 vCPU-hours."]}}